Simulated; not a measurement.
{"formula": "C18H6F6N2O4", "space_group": "P2_1/c", "property": "point defect", "of": {"defect": "O vacancy", "site": ["O", "4e", 0.1799, 0.6586, 0.3147]}, "method": {"name": "r²SCAN+rVV10 supercell at one k-point, searched from several starting structures in PBEsol, corrected for its size, and set against HSE06's band edges", "program": "VASP 6.6.1, with our DFT code for the band edges and the permittivity, our DFT code for the search for higher spins, and pydefect 0.10.1 for the correction", "known_error": "Seven anion vacancies' levels were 0.6 eV from measured ones on average; formation energies were 0.5 eV off for Schottky and Frenkel pairs, nearly all in halides, and a like calculation of neutral oxygen vacancies was 0.8 eV off."}, "notes": ["Charges from +2 to −2 were calculated, in a supercell of 144 atoms whose images lie 9.6 Å apart. There, at one mean-value k-point, away from Γ, VASP relaxed 15 defect structures with PBEsol, and then, with r²SCAN+rVV10, the best at each charge that the defect held. A relaxation stops, often at its first step in the second functional, once it is predicted to gain under 4 meV more in the first or 8 meV in the second, and that gain is counted. One that runs out of steps may have up to 50 meV left. The size correction (after Kumagai and Oba) uses a static permittivity of 3.0 to 4.2 by axis. Of two sites it is on the one that is lowest at a charge of 0, by 1.77 eV in PBEsol. Its other charges were started only there, and on another site its levels may differ.", "The remaining notes are on the crystal's structure and ground state.", "In a crystal of molecules, the gap in r²SCAN+rVV10 was typically 35 to 45% narrower than by G₀W₀ in our tests."], "caution": "Some of these results are doubtful; see the notes after them.", "values": {"host_band_gap_eV": 3.39, "stable_charges": [0, -1], "transition_levels": [{"charges": "0/-1", "above_valence_band_eV": 2.66, "below_conduction_band_eV": 0.74}], "formation_energy_with_fermi_level_at_valence_band_top_eV": {"0": 1.06, "-1": 3.72, "-2": 7.71}, "formation_energy_with_fermi_level_in_mid_gap_eV": 1.06, "growth_for_these_energies": {"chemical_potentials_from_elements_at_0_K_eV": {"O": -2.08}, "in_equilibrium_with": ["the phases into which the crystal would decompose, in its place", "elemental C", "solid CO₂ from the Materials Project"]}, "unpaired_electrons": {"0": 0, "-1": 1}, "capture_of_a_carrier": {"charge_before": -1, "captures": "hole", "zero_phonon_line_eV": 2.66, "relaxation_energy_eV": 0.4, "mean_phonon_energy_meV": 137, "huang_rhys_factor": null, "classical_barrier_to_nonradiative_capture_eV": null, "emission_peak_if_radiative_eV": 2.26, "emission_width_at_300_K_eV": 0.55}}, "structure": {"cell": {"a": 10.365, "b": 4.792, "c": 17.428, "beta": 121.24}, "sites": [["C", "4e", 0.0127, 0.2657, 0.424], ["C", "4e", 0.0526, 0.0513, 0.4866], ["C", "4e", 0.069, 0.5803, 0.3338], ["C", "4e", 0.1128, 0.1434, 0.8987], ["C", "4e", 0.1974, 0.5666, 0.0228], ["C", "4e", 0.256, 0.2344, 0.4349], ["C", "4e", 0.2976, 0.0211, 0.498], ["C", "4e", 0.3082, -0.0113, 0.8496], ["C", "4e", 0.3981, 0.5942, 0.3067], ["H", "4e", 0.0963, 0.6328, 0.6074], ["H", "4e", 0.2331, 0.7328, 0.0715], ["H", "4e", 0.4079, 0.5756, 0.0268], ["O", "4e", 0.0476, 0.2072, 0.2032], ["O", "4e", 0.1799, 0.6586, 0.3147], ["N", "4e", 0.3535, 0.1842, 0.9071], ["F", "4e", 0.3348, 0.0179, 0.7242], ["F", "4e", 0.4004, 0.629, 0.7978], ["F", "4e", 0.4601, 0.4977, 0.6452]], "relaxed_in": "r²SCAN+rVV10", "starting_structure": "a measured one from the Crystallography Open Database"}, "ground_state": {"method": "r²SCAN+rVV10", "program": "our DFT code", "energy_above_hull_meV_per_atom": 259, "magnetic_order": "none"}, "notes_on_the_results": {"notes": ["Aligned by the mean electrostatic potential, HSE06's valence-band top lies 0.28 eV below r²SCAN+rVV10's, and its conduction-band bottom 0.36 eV above r²SCAN+rVV10's, whose gap is 2.75 eV with the supercell's settings. Unless it is said below, a deep level stays put while those edges move, so its depth changes by that edge's shift.", "At a charge of 0, its 2 nearest C (at first 1.34 to 1.40 Å away) move by 0.1 to 0.4 Å inwards, and two C have formed a bond of 1.55 Å. At a charge of −1, with one unpaired electron and 61% of the atoms' spin on one O, one N and one C, its 2 nearest C (at first 1.34 to 1.40 Å away) move by 0.2 to 0.4 Å inwards, and two C have formed a bond of 1.47 Å.", "By these energies the crystal can't form from F₂, H₂, N₂ and O₂ at 1000 K and 1 bar (−1.09 eV for F, −0.71 eV for H, −1.03 eV for N and −1.10 eV for O), so, of the growths that its competing phases allow, the one that needs the least of those gases is taken, whether or not it is the best. These energies put the crystal 258 meV per atom above its competing phases of other formulas, so it is taken as level with them, which narrows the chemical potentials' range or fixes them.", "Where a closed shell's last filled and first empty orbitals lay close in energy and were at least partly localised, our DFT code relaxed it in r²SCAN+rVV10 both without spin and as a triplet. For the charge of −2, where they lay 0.03 eV apart, the triplet puts an electron into the conduction band, and so isn't counted as a state of the defect; its total energy is 0.14 eV lower than the closed shell's. With the true, wider gap the defect might hold such a triplet, so the spin at −2 is unsure in r²SCAN+rVV10. No state with opposed spins and no net moment was sought.", "At a charge of −1 the defect can capture a hole from the valence-band top, which frees 2.66 eV. The atoms then move, by 3.1 amu^½ Å in mass-weighted distance, and give 0.40 eV to phonons, so the emission peaks at 2.26 eV. Of that relaxation, 0.05 eV is the correction for the cell's size, mostly for the ions' polarisation beyond it. The motion and its forces are only those within the cell. By the forces that set off that motion, the phonons' mean energy is 137 meV. That makes the band 0.55 eV wide at half its height in the cold, and 0.55 eV at 300 K. The classical barrier to capture and the Huang–Rhys factor are too sensitive to the small forces that were left on the initial structure to be given. Any error in HSE06's gap passes into these energies. Stiff modes rule the phonons' mean energy, and far softer ones the atoms' motion, so a Huang–Rhys factor made from that energy couldn't be trusted. In our tests in GaN, this method's emission peaks were 0.15 to 0.9 eV too low.", "No growth is in equilibrium with so unstable a crystal. Its own atoms' chemical potentials are on average 0.26 eV higher than those that are used, and one element's may be many times that, which would shift the formation energies, but not the levels.", "The size correction reaches 1.5 eV, so the energy at a charge of −2 is less sure. HSE06 often makes so wide a gap too narrow, by a few tenths of an eV or, in the widest, by over 2 eV, so levels may lie further from one edge or both than is given, and one just inside the true gap may be missed. The edges' error also passes into the formation energies of charged states, and of those with a shallow or localised carrier.", "The remaining notes are on the crystal's structure and ground state.", "Its volume ends 8% smaller than in the measured structure from which it began. The calculation leaves out thermal and zero-point expansion."]}, "run_times": {"this_property": ["Our DFT code, r²SCAN single point, 2 runs (72 atoms): 10 s (16 k-points) and 55 s (48 k-points) on 16 vCPUs.", "Our DFT code, r²SCAN single point with band energies, 4 runs (72 atoms): from 10 s (30 k-points, bands at 4 k-points) to 24 s (16 k-points, bands at 42 k-points) on 16 vCPUs (AMD EPYC), summing to 59 s.", "Our DFT code, HSE06 single point with band energies (72 atoms, 18 k-points, bands at 3 k-points): 6.7 min on 32 vCPUs (Intel Xeon).", "Our DFT code, r²SCAN DFPT Γ-point phonons, permittivity and Born charges with their ground state (72 atoms, 24 k-points, further k-points of its own for the field's response): 10 min on 16 vCPUs (Intel Xeon).", "pydefect, finite-size charge corrections, 15 runs: 2 to 5 s each on 4 vCPUs, summing to 38 s.", "Our DFT code, r²SCAN+rVV10 relaxation of a supercell's atoms, to compare its spins, 2 runs (143 atoms, 1 k-point, 6 steps): 4.8 min and 13 min (spin-polarised) on 4 vCPUs (Intel Xeon).", "Its runs, timed or not, include those on the perfect crystal, and any on an element, but not those behind its hull of competing phases."]}}